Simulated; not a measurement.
{"formula": "SrFeCoGe2", "space_group": "I-4m2", "property": "surface energy and work function", "of": {"face": "(1 0 1)", "terminations": ["Ge, with Co at 0.43 Å beneath it as cut", "Ge, with Fe at 0.44 Å beneath it as cut"]}, "method": {"name": "r²SCAN on a slab", "program": "dft", "known_error": "In our r²SCAN tests on four faces of Fe and Ni, work functions were 0.25 to 1.0 eV too low, and Fe's mean surface energy matched measurement; other magnets' are untested."}, "notes": ["The slab was started in the crystal's magnetic order, and no other was tried at the face.", "The surface stress is rough: in our test on one face of a metal, it went from 0.8 to 1.9 N/m with the mesh and the thickness.", "The moments are sizes, for each element's outermost atoms, however deep those lie. Each is within a sphere whose radius is about 0.4 of its atom's shortest bond, so a change in that bond at the face changes the value by that alone.", "The cut breaks 16.9 Sr–Ge (3.27 to 3.30 Å), 8.4 Fe–Co (2.92 to 2.96 Å), 4.2 Co–Ge (2.40 Å), 4.2 Fe–Ge (2.40 Å), 4.2 Sr–Co (3.37 Å) and 4.2 Sr–Fe (3.37 Å) bonds per nm², for the two new faces together.", "The slab's two sides differ, so its energy and stress are their means, and any pair of numbers is in the order of the terminations.", "The slab is bare and stoichiometric. A learned potential (PET-OMat) chose its cut and starting positions, from which r²SCAN relaxed it, with its middle held. A reconstruction may have been missed, and no other thickness was tried.", "The remaining notes are on the crystal's structure and ground state.", "r²SCAN puts the magnetic metals Cr, Fe and Co too low in energy beside many of their compounds, so one that has been made can seem unstable, most of all where that element is among its competing phases.", "r²SCAN can give a metal moments that are too large, or that the real one lacks, and can choose the wrong order."], "caution": "The crystal's structure or ground state is in some doubt; see the notes after the results.", "structure": {"cell": {"a": 4.163, "c": 10.591}, "sites": [["Sr", "2a", 0, 0, 0], ["Fe", "2c", 0, 0.5, 0.25], ["Co", "2d", 0, 0.5, 0.75], ["Ge", "4e", 0, 0, 0.3622]], "relaxed_in": "r²SCAN", "starting_structure": "a calculated one from the Alexandria database", "slab": {"atoms": 30, "thickness_A": 11.6, "surface_cell": {"a": 6.07, "b": 8.33, "gamma": 69.7}}}, "values": {"mean_surface_energy_J_per_m2": 1.16, "work_function_eV": [4.53, 4.54], "mean_tensile_surface_stress_averaged_over_directions_N_per_m": 0.2, "outer_atoms_move_out_from_slab_middle_A": [{"Ge": 0.06}, {"Ge": -0.02}], "moment_within_spheres_of_topmost_atoms_μB": [{"Co": 1.5, "Fe": 2.63}, {"Co": 1.37, "Fe": 2.32}], "their_moment_within_spheres_in_the_crystal_μB": [{"Co": 1.34, "Fe": 2.56}, {"Co": 1.34, "Fe": 2.56}]}, "ground_state": {"method": "r²SCAN", "program": "dft", "energy_above_hull_meV_per_atom": 142, "magnetic_order": "antiferromagnetic"}, "notes_on_the_results": {"notes": ["Another cut of this face gives 1.22 J/m², as the mean of its two sides.", "The remaining notes are on the crystal's structure and ground state.", "In its magnetic order, a distortion strains the crystal by up to 0.7%, which is averaged out in the structure that is given."]}, "run_times": {"this_property": ["The learned potential PET-OMat, first guess at the structure, which DFT may not use (10 atoms): 8 s on 4 vCPUs (AMD EPYC).", "The learned potential PET-OMat, screening and relaxations of candidate slabs, 3 runs (at most 96 atoms): from 63 s (1 face) to 2.8 min (12 faces) on 16 vCPUs (AMD EPYC), summing to 6.2 min.", "r²SCAN relaxation in a fixed cell, 4 runs (spin-polarised, cell with vacuum): from 2.1 min (30 atoms, 30 k-points, 6 steps) to 6.4 min (40 atoms, 25 k-points, 7 steps) on 16 vCPUs, summing to 14 min.", "r²SCAN relaxation in a fixed cell (80 atoms, 15 k-points, spin-polarised, cell with vacuum, 8 steps): 24 min on 32 vCPUs (Intel Xeon).", "r²SCAN single point, 9 runs (spin-polarised): from 2.2 min (10 atoms, 1,300 k-points) to 30 min (80 atoms, 28 k-points, cell with vacuum) on 16 vCPUs (Intel Xeon), summing to 82 min.", "Together these used 40 vCPU-hours.", "These runs were for 5 cuts of its faces together."]}}